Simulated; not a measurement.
{"formula": "La2Rh5Cu2Sb", "space_group": "P4/mbm", "property": "Mössbauer parameters", "of": {"nucleus": "121Sb"}, "method": {"name": "r²SCAN", "program": "dft", "known_error": "In our tests its isomer shifts missed 16 measured ones by 0.5 mm/s on average, and its quadrupole couplings missed 83 measured ones of various elements, three of them Sb's, by 10% in the median."}, "notes": ["The parameters are for atoms at rest. Velocities are for the γ ray of 37.13 keV. The coupling is eQVzz, for the ground level's tabulated quadrupole moment Q of −543 mb (Stone, IAEA, INDC(NDS)-0833, 2021).", "The isomer shift is against InSb, from the density at the nucleus by a straight line that is fitted to the measured shifts of 16 sites. In our tests that line put InSb itself at +0.47 mm/s, and not at zero. How well it ranks similar crystals hasn't been tested.", "Spin–orbit coupling is left out, which can move the gradients at and beside Sb. In our tests it moved some heavy elements' by next to nothing, and Bi's in Bi₂Se₃ by over half."], "structure": {"cell": {"a": 9.529, "c": 3.815}, "sites": [["La", "4g", 0.1742, 0.6742, 0], ["Rh", "2c", 0, 0.5, 0.5], ["Rh", "8j", 0.0687, 0.2094, 0.5], ["Cu", "4g", 0.3774, 0.8774, 0], ["Sb", "2a", 0, 0, 0]], "relaxed_in": "r²SCAN", "starting_structure": "a calculated one from the Alexandria database"}, "values": {"sites": {"Sb": {"isomer_shift_mm_per_s": 1.89, "quadrupole_coupling_mm_per_s": -2.34, "Vzz_1e21_V_per_m2": 5.34, "asymmetry": 0, "Vzz_axis": "along c"}}}, "ground_state": {"method": "r²SCAN", "program": "dft", "energy_above_hull_meV_per_atom": 40, "magnetic_order": "none"}, "notes_on_the_results": {"notes": ["By Löwdin's projections, Sb's valence shell holds 1.53 s and 3.36 p electrons, of which the p orbital along the axis of Vzz holds 1.09 electrons, and the two across it 1.13 each on average. These counts move charge from anions to cations, so they compare only between sites with like neighbours, and to about 0.03 electron. In our tests an imbalance of under 0.2 electron followed the gradient poorly. In a few test crystals an s electron was worth about −19 mm/s of shift, and a p electron +1."]}, "run_times": {"this_property": ["r²SCAN single point with electric field gradients, 2 runs (20 atoms): 22 s (252 k-points) and 39 s (550 k-points) on 16 vCPUs (Intel Xeon).", "r²SCAN single point (20 atoms, 252 k-points): 36 s on 16 vCPUs (Intel Xeon).", "Together these used 26 vCPU-minutes."]}}